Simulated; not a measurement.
{"series": "Crystals in P6/mmm with 1 Y and 2 X in the primitive cell: Hall coefficients", "what_changes": "the element X, and at times its site or the structure's type", "about": "These values are gathered from the members' own records, and the series may have further members that aren't given here. A pair of members is compared in the methods that have both. The methods disagree on it if two put it in opposite orders, each by more than any stated margin, and it's otherwise too close to tell if one is within that margin. Signs are counted likewise. A percentage is null where the mean size is within the margin. Agreement between methods doesn't show that they're right.", "quantities": [{"quantity": "the mean weak-field Hall coefficient at 295 K, for equal mean free paths, in 1e-10 m³/C", "methods_and_checks": ["Plane-wave PAW DFT, on perfect crystals at zero pressure, some of which may really be disordered, or stable only at another pressure or temperature. The main method is r²SCAN. Every method takes the main one's 0 K lattice. The transport is semiclassical, and the scattering isn't calculated: all states are assumed to have equal paths. The mean is a third of the Hall tensor's trace, and is negative for electrons. Our Hall coefficients missed their lab check, which was fixed beforehand for equal paths. In 15 nonmagnetic compounds at room temperature, two of them silicides and none an aluminide, the main method's differed from the measured ones by a median 59%, with one sign wrong, and 5 of 14 elements' signs were wrong too. For equal times the compounds' differed by 57%, with no sign wrong. With the phonons' own scattering they differed by 39%, with no sign wrong, in the 14 that gave a value. Most of the measurements are of films or were read off figures, and three doubtful ones were left out. Other studies of three of our worst misses, which we looked for only afterwards, differ from those used by up to tenfold and lie nearer to ours, so these figures may overstate our errors up to twofold."], "members": [{"member": "YB2 (P6/mmm)", "note": "The mean Hall coefficient's sign depends on the scattering: r²SCAN's for equal paths is the opposite of that for the phonons' own scattering in RPBE, and so may be wrong.", "r²SCAN": 0.457, "PBEsol": 0.366, "LAK": 0.373, "HSE06": 0.106, "r²SCAN with spin–orbit coupling": 0.457}, {"member": "YSi2 (P6/mmm)", "note": "Its lattice has imaginary harmonic phonons at 295 K in r²SCAN, PBEsol and RPBE, of up to 5.3i meV. Whether the real crystal keeps this structure wasn't calculated. In r²SCAN, PBEsol and RPBE the program warned that its phonons hadn't converged with their meshes. The mean Hall coefficient's sign depends on the scattering: r²SCAN's for equal paths is the opposite of that for equal times, and so may be wrong. In r²SCAN its bands' parts of the mean Hall coefficient for equal paths nearly cancel, so unequal scattering could change even its sign.", "r²SCAN": 0.07, "PBEsol": 0.026, "LAK": 0.431, "HSE06": 0.331, "r²SCAN with spin–orbit coupling": 0.071}, {"member": "YGa2 (P6/mmm)", "note": "Its lattice has imaginary harmonic phonons at 295 K in PBEsol and RPBE, of up to 3.8i meV. Whether the real crystal keeps this structure wasn't calculated. In PBEsol and RPBE the program warned that its phonons hadn't converged with their meshes.", "r²SCAN": 0.722, "PBEsol": 1.22, "LAK": 0.971, "HSE06": 0.738, "r²SCAN with spin–orbit coupling": 0.714}], "agreement": {"margin": 0.05, "all methods": {"on_each_member's_sign": {"agree": 2, "disagree": 0, "too_close_to_tell": 1}, "on_each_pair's_order": {"agree": 2, "disagree": 1}}, "PBEsol against r²SCAN": {"on_each_member's_sign": {"agree": 2, "disagree": 0, "too_close_to_tell": 1}, "on_each_pair's_order": {"agree": 3, "disagree": 0}, "mean_difference": 0.121, "mean_absolute_difference_as_percent_of_the_mean_size": 50.7, "mean_absolute_difference_in_changes_between_members_as_percent_of_their_mean_size": 90.3}, "LAK against r²SCAN": {"on_each_member's_sign": {"agree": 3, "disagree": 0}, "on_each_pair's_order": {"agree": 2, "disagree": 1}, "mean_difference": 0.175, "mean_absolute_difference_as_percent_of_the_mean_size": 55.6, "mean_absolute_difference_in_changes_between_members_as_percent_of_their_mean_size": 68.3}, "HSE06 against r²SCAN": {"on_each_member's_sign": {"agree": 3, "disagree": 0}, "on_each_pair's_order": {"agree": 2, "disagree": 1}, "mean_difference": -0.0247, "mean_absolute_difference_as_percent_of_the_mean_size": 50.3, "mean_absolute_difference_in_changes_between_members_as_percent_of_their_mean_size": 93.9}, "r²SCAN with spin–orbit coupling against r²SCAN": {"on_each_member's_sign": {"agree": 3, "disagree": 0}, "on_each_pair's_order": {"agree": 3, "disagree": 0}, "mean_difference": -0.00233, "mean_absolute_difference_as_percent_of_the_mean_size": 0.7, "mean_absolute_difference_in_changes_between_members_as_percent_of_their_mean_size": 1.4}}}, {"quantity": "the mean weak-field Hall coefficient at 295 K, for equal relaxation times, in 1e-10 m³/C", "methods_and_checks": ["Plane-wave PAW DFT, on perfect crystals at zero pressure, some of which may really be disordered, or stable only at another pressure or temperature. The main method is r²SCAN. Every method takes the main one's 0 K lattice. The transport is semiclassical, and the scattering isn't calculated: all states are assumed to have equal times. The mean is a third of the Hall tensor's trace, and is negative for electrons. Our Hall coefficients missed their lab check, which was fixed beforehand for equal paths. In 15 nonmagnetic compounds at room temperature, two of them silicides and none an aluminide, the main method's differed from the measured ones by a median 59%, with one sign wrong, and 5 of 14 elements' signs were wrong too. For equal times the compounds' differed by 57%, with no sign wrong. With the phonons' own scattering they differed by 39%, with no sign wrong, in the 14 that gave a value. Most of the measurements are of films or were read off figures, and three doubtful ones were left out. Other studies of three of our worst misses, which we looked for only afterwards, differ from those used by up to tenfold and lie nearer to ours, so these figures may overstate our errors up to twofold."], "members": [{"member": "YB2 (P6/mmm)", "note": "The mean Hall coefficient's sign depends on the scattering: r²SCAN's for equal paths is the opposite of that for the phonons' own scattering in RPBE, and so may be wrong.", "r²SCAN": 0.933, "PBEsol": 0.899, "LAK": 0.823, "HSE06": 0.592, "r²SCAN with spin–orbit coupling": 0.932}, {"member": "YSi2 (P6/mmm)", "note": "Its lattice has imaginary harmonic phonons at 295 K in r²SCAN, PBEsol and RPBE, of up to 5.3i meV. Whether the real crystal keeps this structure wasn't calculated. In r²SCAN, PBEsol and RPBE the program warned that its phonons hadn't converged with their meshes. The mean Hall coefficient's sign depends on the scattering: r²SCAN's for equal paths is the opposite of that for equal times, and so may be wrong. In r²SCAN its bands' parts of the mean Hall coefficient for equal paths nearly cancel, so unequal scattering could change even its sign.", "r²SCAN": -0.359, "PBEsol": -0.51, "LAK": -0.106, "HSE06": -0.202, "r²SCAN with spin–orbit coupling": -0.364}, {"member": "YGa2 (P6/mmm)", "note": "Its lattice has imaginary harmonic phonons at 295 K in PBEsol and RPBE, of up to 3.8i meV. Whether the real crystal keeps this structure wasn't calculated. In PBEsol and RPBE the program warned that its phonons hadn't converged with their meshes.", "r²SCAN": 2.41, "PBEsol": 2.41, "LAK": 2.31, "HSE06": 2.18, "r²SCAN with spin–orbit coupling": 2.35}], "agreement": {"margin": 0.05, "all methods": {"on_each_member's_sign": {"agree": 3, "disagree": 0}, "on_each_pair's_order": {"agree": 3, "disagree": 0}}, "PBEsol against r²SCAN": {"on_each_member's_sign": {"agree": 3, "disagree": 0}, "on_each_pair's_order": {"agree": 3, "disagree": 0}, "mean_difference": -0.0617, "mean_absolute_difference_as_percent_of_the_mean_size": 5.0, "mean_absolute_difference_in_changes_between_members_as_percent_of_their_mean_size": 5.5}, "LAK against r²SCAN": {"on_each_member's_sign": {"agree": 3, "disagree": 0}, "on_each_pair's_order": {"agree": 3, "disagree": 0}, "mean_difference": 0.0143, "mean_absolute_difference_as_percent_of_the_mean_size": 12.5, "mean_absolute_difference_in_changes_between_members_as_percent_of_their_mean_size": 13.1}, "HSE06 against r²SCAN": {"on_each_member's_sign": {"agree": 3, "disagree": 0}, "on_each_pair's_order": {"agree": 3, "disagree": 0}, "mean_difference": -0.138, "mean_absolute_difference_as_percent_of_the_mean_size": 19.7, "mean_absolute_difference_in_changes_between_members_as_percent_of_their_mean_size": 18.0}, "r²SCAN with spin–orbit coupling against r²SCAN": {"on_each_member's_sign": {"agree": 3, "disagree": 0}, "on_each_pair's_order": {"agree": 3, "disagree": 0}, "mean_difference": -0.022, "mean_absolute_difference_as_percent_of_the_mean_size": 1.8, "mean_absolute_difference_in_changes_between_members_as_percent_of_their_mean_size": 2.1}}}, {"quantity": "the mean weak-field Hall coefficient at 295 K, for the phonons' own scattering, in 1e-10 m³/C", "methods_and_checks": ["Plane-wave PAW DFT, on perfect crystals at zero pressure, some of which may really be disordered, or stable only at another pressure or temperature. The main method is r²SCAN. The linearised Boltzmann equation was solved at 295 K, at each functional's own 0 K lattice and without spin–orbit coupling, with harmonic phonons and their couplings from density-functional perturbation theory. It leaves out thermal expansion, anharmonicity, defects and all other scattering. The mean is a third of the Hall tensor's trace, and is negative for electrons. Our Hall coefficients missed their lab check, which was fixed beforehand for equal paths. In 15 nonmagnetic compounds at room temperature, two of them silicides and none an aluminide, the main method's differed from the measured ones by a median 59%, with one sign wrong, and 5 of 14 elements' signs were wrong too. For equal times the compounds' differed by 57%, with no sign wrong. With the phonons' own scattering they differed by 39%, with no sign wrong, in the 14 that gave a value. Most of the measurements are of films or were read off figures, and three doubtful ones were left out. Other studies of three of our worst misses, which we looked for only afterwards, differ from those used by up to tenfold and lie nearer to ours, so these figures may overstate our errors up to twofold."], "members": [{"member": "YB2 (P6/mmm)", "note": "With the phonons' scattering, the methods disagree on the mean Hall coefficient's sign.", "r²SCAN": -0.007, "PBEsol": 0.072, "RPBE": -0.108}, {"member": "YSi2 (P6/mmm)", "note": "Its lattice has imaginary harmonic phonons at 295 K in r²SCAN, PBEsol and RPBE, of up to 5.3i meV. Whether the real crystal keeps this structure wasn't calculated. In r²SCAN, PBEsol and RPBE the program warned that its phonons hadn't converged with their meshes. There's no value in r²SCAN, PBEsol and RPBE."}, {"member": "YGa2 (P6/mmm)", "note": "Its lattice has imaginary harmonic phonons at 295 K in PBEsol and RPBE, of up to 3.8i meV. Whether the real crystal keeps this structure wasn't calculated. In PBEsol and RPBE the program warned that its phonons hadn't converged with their meshes. In r²SCAN the program warned that its phonons hadn't converged with their meshes. There's no value in PBEsol and RPBE.", "r²SCAN": 3.79}]}, {"quantity": "the transverse magnetoresistance at 295 K, in 10 T and for a path of 10 nm, in %", "methods_and_checks": ["Plane-wave PAW DFT, on perfect crystals at zero pressure, some of which may really be disordered, or stable only at another pressure or temperature. The main method is r²SCAN. Every method takes the main one's 0 K lattice. The transport is semiclassical, and the scattering isn't calculated: all states are assumed to have equal paths. It's a mean over three axes at right angles, and has no lab check."], "members": [{"member": "YB2 (P6/mmm)", "r²SCAN": 0.31, "PBEsol": 0.31, "LAK": 0.32, "HSE06": 0.31, "r²SCAN with spin–orbit coupling": 0.31}, {"member": "YSi2 (P6/mmm)", "note": "Its lattice has imaginary harmonic phonons at 295 K in r²SCAN, PBEsol and RPBE, of up to 5.3i meV. Whether the real crystal keeps this structure wasn't calculated. In r²SCAN, PBEsol and RPBE the program warned that its phonons hadn't converged with their meshes.", "r²SCAN": 1.2, "PBEsol": 1.2, "LAK": 1.2, "HSE06": 1.2, "r²SCAN with spin–orbit coupling": 1.2}, {"member": "YGa2 (P6/mmm)", "note": "Its lattice has imaginary harmonic phonons at 295 K in PBEsol and RPBE, of up to 3.8i meV. Whether the real crystal keeps this structure wasn't calculated. In PBEsol and RPBE the program warned that its phonons hadn't converged with their meshes.", "r²SCAN": 0.67, "PBEsol": 0.54, "LAK": 0.6, "HSE06": 0.64, "r²SCAN with spin–orbit coupling": 0.67}], "agreement": {"margin": 0.01, "all methods": {"on_each_member's_sign": {"agree": 3, "disagree": 0}, "on_each_pair's_order": {"agree": 3, "disagree": 0}}, "PBEsol against r²SCAN": {"on_each_member's_sign": {"agree": 3, "disagree": 0}, "on_each_pair's_order": {"agree": 3, "disagree": 0}, "mean_difference": -0.0433, "mean_absolute_difference_as_percent_of_the_mean_size": 6.0, "mean_absolute_difference_in_changes_between_members_as_percent_of_their_mean_size": 14.6}, "LAK against r²SCAN": {"on_each_member's_sign": {"agree": 3, "disagree": 0}, "on_each_pair's_order": {"agree": 3, "disagree": 0}, "mean_difference": -0.02, "mean_absolute_difference_as_percent_of_the_mean_size": 3.7, "mean_absolute_difference_in_changes_between_members_as_percent_of_their_mean_size": 9.0}, "HSE06 against r²SCAN": {"on_each_member's_sign": {"agree": 3, "disagree": 0}, "on_each_pair's_order": {"agree": 3, "disagree": 0}, "mean_difference": -0.01, "mean_absolute_difference_as_percent_of_the_mean_size": 1.4, "mean_absolute_difference_in_changes_between_members_as_percent_of_their_mean_size": 3.4}, "r²SCAN with spin–orbit coupling against r²SCAN": {"on_each_member's_sign": {"agree": 3, "disagree": 0}, "on_each_pair's_order": {"agree": 3, "disagree": 0}, "mean_difference": 0.0, "mean_absolute_difference_as_percent_of_the_mean_size": 0.0, "mean_absolute_difference_in_changes_between_members_as_percent_of_their_mean_size": 0.0}}}]}